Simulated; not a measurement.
{"formula": "Y2Ni2Cu", "space_group": "Immm", "property": "electric field gradients and quadrupole couplings", "method": {"name": "r²SCAN", "program": "our DFT code", "known_error": "In our tests on 74 crystals, 83 quadrupole couplings of various elements lay typically 10% from the measured ones, and within 25% four times in five, though small ones can be far off."}, "notes": ["The gradients are for atoms at rest. Vzz is the tensor's principal value of largest size. A coupling is the size of eQVzz/h, for the isotope's tabulated quadrupole moment Q (Stone, IAEA, INDC(NDS)-0833, 2021).", "The gradient at Ni is less sure than the known error says. In our repeats of gradients over 0.3 × 10²¹ V/m² that passed our other checks, our DFT code's and VASP's sizes differed by over a quarter at 17 of 48 sites of Ni and 12 of 44 of Ir, against 4% of all others."], "caution": "Some of these results are doubtful; see the notes after them.", "values": {"sites": {"Y": {"Vzz_1e21_V_per_m2": 4.89, "asymmetry": 0.61}, "Ni": {"Vzz_1e21_V_per_m2": 5.69, "asymmetry": 0.3, "isotope": "61Ni", "quadrupole_coupling_size_MHz": 22.3, "highest_NQR_line_MHz": 11.3}, "Cu": {"Vzz_1e21_V_per_m2": 5.33, "asymmetry": 0.57, "Vzz_axis": "along c", "isotope": "63Cu", "quadrupole_coupling_size_MHz": 28.4, "highest_NQR_line_MHz": 14.9}}}, "structure": {"cell": {"a": 4.148, "b": 5.281, "c": 8.106}, "sites": [["Y", "4i", 0, 0, 0.2973], ["Ni", "4g", 0, 0.2673, 0], ["Cu", "2b", 0, 0.5, 0.5]], "relaxed_in": "r²SCAN", "starting_structure": "a calculated one from the Alexandria database"}, "ground_state": {"method": "r²SCAN", "program": "our DFT code", "energy_above_hull_meV_per_atom": 0, "magnetic_order": "none"}, "notes_on_the_results": {"notes": ["By Löwdin's projections, Cu's d orbitals hold 9.72 electrons, and dxy + dx²−y² − (dxz + dyz)/2 − dz² is −0.02, with z along the axis of Vzz. These counts move charge from anions to cations, so they compare only between sites with like neighbours, and to about 0.03 electron. A positive imbalance makes Vzz more positive, but uneven p orbitals, which aren't counted, often outweigh it.", "At Y and Ni, a coarser mesh of k-points may change the gradient by up to a quarter, or by 0.04 × 10²¹ V/m² where it is small."]}, "run_times": {"this_property": ["Our DFT code, r²SCAN single point with electric field gradients (5 atoms, 4,608 k-points): 17 s on 16 vCPUs (AMD EPYC).", "Our DFT code, r²SCAN single point with electric field gradients (5 atoms, 2,025 k-points): 36 s on 4 vCPUs (AMD EPYC).", "Our DFT code, r²SCAN single point (5 atoms, 1,152 k-points): 27 s on 4 vCPUs (AMD EPYC).", "Together these used 8.7 vCPU-minutes."]}}